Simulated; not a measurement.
{"formula": "Pt3Ag", "space_group": "Pm-3m", "property": "dilute substitutional solute", "of": {"solute": "W"}, "method": {"name": "r²SCAN supercell, relaxed in a fixed cell and corrected for its strain", "program": "dft", "known_error": "In pure non-magnetic metals, plain r²SCAN missed 22 measured heats of solution by 0.13 eV on average and up to 0.5, 32 changes of volume by 0.6 Å³ and up to 3.8, with transition metals' the worst, and 18 bindings with a vacancy by 0.07 eV and up to 0.2, and all three heats at saturation were 0.3 to 0.7 eV too high; no compound was checked."}, "notes": ["One atom of W took the place of one of Ag or Pt in a supercell of 48 atoms that repeats every 9.7 Å, and the atoms were relaxed in the fixed cell. Each of two unlike sites was calculated.", "The values leave out spin–orbit coupling.", "The remaining notes are on the crystal's structure and ground state.", "A real form can lie above another if it is made at high pressure or temperature. DFT can also misrank two forms, as r²SCAN puts rutile above anatase, and hcp Co above bcc."], "caution": "The crystal's structure or ground state is in some doubt; see the notes after the results.", "structure": {"cell": {"a": 3.968}, "sites": [["Pt", "3c", 0, 0.5, 0.5], ["Ag", "1a", 0, 0, 0]], "relaxed_in": "r²SCAN", "starting_structure": "a calculated one from the Materials Project"}, "values": {"replaces": "Ag", "heat_of_solution_from_its_element_eV": -1.91, "chemical_potential_of_the_replaced_atom_for_that_heat_from_its_element_eV": -0.16, "heat_of_solution_at_saturation_eV": -0.04, "change_of_volume_Å3_per_solute_atom": -1.5}, "ground_state": {"method": "r²SCAN", "program": "dft", "energy_above_hull_meV_per_atom": 44, "magnetic_order": "none"}, "notes_on_the_results": {"notes": ["Its heat of solution on Ag is −1.91 eV, counted from bcc W (space group Im-3m), so dissolving it gives off heat. By these energies the host lies above a mixture of other phases, and so can't grow in equilibrium. The conditions that those would set stand in for its growth, with a chemical potential, counted from the element at 0 K, of −0.16 eV for Ag. The heat would be −0.13 eV on Pt. At saturation the heat on Ag is −0.04 eV, with chemical potentials, counted from the elements at 0 K, of −1.87 eV for W and −0.16 eV for Ag, in equilibrium with elemental Pt, solid PtAg from the Materials Project and solid WPt₈ from OQMD. That heat depends on how stable solid WPt₈ really is, for which only a predicted structure was used. With little or no cost even then, it may dissolve far beyond the dilute limit, or form a compound that isn't listed. The host lies 44 meV per atom above its competing phases of other formulas, and is taken as level with them for the chemical potentials, which is a convention: setting them by the host and some of those phases could move a heat by many times that much.", "With the W on Ag, relaxing moves the nearest atoms: 12 Pt by 0.05 Å inwards. The W stays on the site, and as nearest neighbours has 12 Pt at 2.75 Å. By the cell's stress and the host's bulk modulus, each atom of W would shrink the crystal by 1.5 Å³, or 9% of a mean atom's volume. The W has next to no moment.", "On Pt the W would change the volume by +0.7 Å³, and has 8 Pt at 2.72 Å and 4 Ag at 2.86 Å.", "No site between the atoms was calculated. Each cell was relaxed again after the W had been pushed 0.3 Å off its place, so that no symmetry could hold it. That gained no more than 0.02 eV. A lower form may still have been missed. Zero-point motion and the entropy of vibrations are left out.", "The remaining notes are on the crystal's structure and ground state.", "Another structure of this formula, one from Alexandria in space group R-3m, lies 16 meV per atom below the crystal."]}, "run_times": {"this_property": ["Choice of a supercell: 3 s on 16 vCPUs (AMD EPYC).", "r²SCAN single point (4 atoms, 2,304 k-points): 14 s on 4 vCPUs (AMD EPYC 9R45).", "r²SCAN single point, 2 runs (4 atoms, 2,304 k-points): 33 to 37 s each on 4 vCPUs (Intel Xeon).", "r²SCAN single point, 4 runs (48 atoms): from 28 s (3×3×3 k-mesh, spin-polarised) to 3.0 min (192 k-points) on 16 vCPUs, summing to 7.6 min.", "r²SCAN relaxation in a fixed cell, 6 runs (48 atoms, 3×3×3 k-mesh): from 16 s (4 steps) to 2.5 min (5 steps) on 16 vCPUs, summing to 6.0 min.", "Together these used 3.7 vCPU-hours.", "Its runs, timed or not, include those on the perfect crystal, but not any shared ones behind its elements' energies and its competing phases."]}}